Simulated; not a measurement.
{"formula": "Ti6ZnGa", "space_group": "Pm-3", "property": "magnetic ground state among collinear orders", "method": {"name": "r²SCAN", "program": "dft", "known_error": "On metals with no moment on V to Ni or in an f shell in our tests, it told rightly whether a magnet has a net moment or is an antiferromagnet in 4 of 7, gave moments to 7 of 18 that have no magnetic order, and made weak magnets' moments several times too large. Its competing phases and elements may have used any of our builds. Put on one zero, their energies agreed within 0.13 meV per atom in nine of ten, but about one magnetic run in fifty ended in another state."}, "notes": ["The moments are spins alone, and a site's is that within a sphere whose radius is about 0.4 of its atom's shortest bond."], "caution": "Some of these results are doubtful; see the notes after them.", "structure": {"cell": {"a": 5.043}, "sites": [["Ti", "6f", 0.2488, 0, 0.5], ["Zn", "1a", 0, 0, 0], ["Ga", "1b", 0.5, 0.5, 0.5]], "relaxed_in": "r²SCAN", "starting_structure": "a calculated one from the Open Quantum Materials Database"}, "values": {"magnetic_order": "antiferromagnetic", "kind_of_order_is_decided_in_this_method": false, "net_moment_μB_per_formula_unit": 0.0, "site_moments_μB": {"Ti": [0.35, -0.35, 0.0]}, "list_of_orders": [{"order": "the ground state's order (spins opposed in half of the Ti–Ti pairs at 2.51 Å and all at 3.09 Å)", "energy_meV_per_magnetic_atom": -2.8}, {"order": "spins opposed in all of the Ti–Ti pairs at 2.51 Å (0.2 μB on only 1/3 of the Ti)", "energy_meV_per_magnetic_atom": -1.5}, {"order": "spins opposed in all of the Ti–Ti pairs at 2.51 Å and half at 3.09 Å (0.2 μB on only 2/3 of the Ti)", "energy_meV_per_magnetic_atom": -1.3}, {"order": "no moments", "energy_meV_per_magnetic_atom": 0}]}, "ground_state": {"method": "r²SCAN", "program": "dft", "energy_above_hull_meV_per_atom": 6}, "notes_on_the_results": {"notes": ["By their coarse meshes of k-points, the list's energies can be several meV off.", "The magnetic order is undecided, since the lowest states are too close to rank with confidence. The values are for one of them. Spins are opposed in half of the Ti–Ti pairs at 2.51 Å and in half at 2.53 Å. Only some starts reach its moments, and DFT often gives such a metal moments that the real one lacks, so this one's may not be real.", "This is the lowest state found from 12 collinear starts. The list's distances and energies, per magnetic atom, are from rougher runs with fewer k-points, on the structure relaxed from parallel spins. With the full k-points, and relaxed only where that promised a gain, this state lies 3.5 meV per magnetic atom below the state without moments. Relaxing this order promised next to no gain, so its structure is the one to which the parallel start relaxed. The atoms that count as magnetic here are 2/3 of the Ti."]}}